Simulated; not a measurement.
{"formula": "Ti2CuAl", "space_group": "P4/mmm", "property": "Bader charges", "method": {"name": "r²SCAN, with Bader's analysis of the density", "program": "our DFT code", "known_error": "In our tests on over 100 crystals, our DFT code's and VASP's mean charges of an element differed by 0.01 e in the median, and by about 0.3 e at most, in perchlorates, where our DFT code's match a calculation with all the electrons."}, "notes": ["A Bader charge is not an oxidation state: in a salt it's usually smaller, and in an alloy it also counts how the atoms share the space.", "Our own script averages the atoms' charges, and gives any maximum of the density on a bond between two like atoms of a non-metal or metalloid to those atoms.", "Electrons between the atoms, as in an electride, count as an atom's unless the density has a maximum there.", "The remaining notes are on the crystal's structure and ground state.", "r²SCAN can give a metal moments that are too large, or that the real one lacks, and can choose the wrong order."], "caution": "The crystal's structure or ground state is in some doubt; see the notes after the results.", "structure": {"cell": {"a": 2.799, "c": 7.734}, "sites": [["Ti", "2g", 0, 0, 0.2371], ["Cu", "1c", 0.5, 0.5, 0], ["Al", "1d", 0.5, 0.5, 0.5]], "relaxed_in": "r²SCAN", "starting_structure": "a calculated one from the Alexandria database"}, "values": {"mean_charges_e": {"Ti": 0.97, "Cu": -1.14, "Al": -0.81}, "mean_basin_volumes_Å3": {"Ti": 12.0, "Cu": 17.4, "Al": 19.1}}, "ground_state": {"method": "r²SCAN", "program": "our DFT code", "energy_above_hull_meV_per_atom": 50, "magnetic_order": "antiferromagnetic", "kind_of_order_is_decided_in_this_method": false}, "notes_on_the_results": {"notes": ["The remaining notes are on the crystal's structure and ground state.", "The magnetic order is undecided, since the lowest states are too close to rank with confidence.", "In its magnetic order, a distortion strains the crystal by up to 0.6% and shifts atoms by up to 0.02 Å, which is averaged out in the structure that is given."]}, "run_times": {"this_property": ["Our DFT code, r²SCAN single point with Bader charges (16 atoms, 864 k-points, spin-polarised): 70 s on 16 vCPUs (AMD EPYC)."]}}